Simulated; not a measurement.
{"formula": "Ti2TeSe3", "space_group": "Pm", "property": "one free layer's structure and bands, and the energy to peel it off the crystal", "method": {"name": "r²SCAN+rVV10", "program": "dft", "known_error": "In our tests its exfoliation energies lay within the wide scatter of measurements for three crystals and 35% under the one measurement for a fourth, and of gapless layers only graphene has been compared, whose work function it put 0.3 eV too low."}, "notes": ["The layer is polar, so its work functions are for its lower face and then its upper one, by the heights in its structure.", "The layer's values leave out spin–orbit coupling.", "The shortest contact between the crystal's layers is Te–Se.", "The layer was relaxed with about 14 Å of vacuum between its images, keeping its symmetry, and wasn't tested for distortions or unstable vibrations. Its cell is converged to about 0.3% by its stress, with any steps made between relaxations in fixed cells.", "The space group and the ground state are the bulk crystal's, as are the sizes of the errors in the later notes, though their warnings about the method hold for the layer too."], "caution": "Some of these results are doubtful; see the notes after them.", "values": {"exfoliation_energy_meV_per_Å2": 20.8, "exfoliation_energy_meV_per_atom": 78, "layer_band_gap_eV": 0.0, "layer_states_at_fermi_level_per_eV_per_atom": 0.27, "layer_band_overlap_eV": 0.42, "layer_work_function_eV": [5.27, 5.17], "layer_step_in_vacuum_level_eV": 0.1, "layer_magnetic_order": "none", "layer_thickness_between_outermost_nuclei_Å": 3.31, "layer_strain_when_freed_percent": 0.0, "layer_spacing_in_the_crystal_Å": 6.32, "shortest_contact_between_layers_Å": 3.68}, "structure": {"free_layer": {"layer_group_in_its_standard_setting": "pm11", "cell": {"a": 3.584, "b": 6.242, "gamma": 90.0}, "columns": ["element", "x", "y", "height_Å"], "atoms": [["Ti", 0.5, 0.5936, -0.183], ["Ti", 0.0, 0.0804, -0.168], ["Te", 0.0, 0.4184, 1.655], ["Se", 0.0, 0.752, -1.655], ["Se", 0.5, 0.2563, -1.612], ["Se", 0.5, 0.9211, 1.358]], "relaxed_in": "r²SCAN+rVV10"}, "bulk_crystal": {"cell": {"a": 6.242, "b": 3.584, "c": 6.321, "beta": 89.86}, "sites": [["Ti", "1a", 0, 0, 0], ["Ti", "1b", 0.4856, 0.5, 0.0051], ["Te", "1a", 0.6609, 0, 0.7164], ["Se", "1a", 0.3255, 0, 0.2386], ["Se", "1b", 0.1596, 0.5, 0.7578], ["Se", "1b", 0.8238, 0.5, 0.2288]], "relaxed_in": "r²SCAN+rVV10", "starting_structure": "a calculated one from the Open Quantum Materials Database"}}, "ground_state": {"method": "r²SCAN+rVV10", "program": "dft", "energy_above_hull_meV_per_atom": 4, "magnetic_order": "none"}, "notes_on_the_results": {"notes": ["The layer's bands overlap only slightly, and the method makes gaps too narrow, so the real layer may have one."]}, "run_times": {"this_property": ["r²SCAN+rVV10 single point, 11 runs (6 atoms): from 24 s (144 k-points, spin-polarised, cell with vacuum) to 56 s (1,584 k-points) on 16 vCPUs (AMD EPYC), summing to 7.2 min.", "r²SCAN+rVV10 single point, 2 runs (6 atoms, 144 k-points, cell with vacuum): 31 to 43 s each on 4 vCPUs (AMD EPYC).", "r²SCAN+rVV10 relaxation in a fixed cell, 3 runs (6 atoms, 144 k-points, cell with vacuum): from 19 s to 25 s (both of those: 5 steps) on 16 vCPUs (AMD EPYC), summing to 64 s.", "r²SCAN+rVV10 single point with band energies, 2 runs (6 atoms, 144 k-points, cell with vacuum): 20 s (bands at 20 k-points) and 23 s (bands at 168 k-points) on 16 vCPUs (AMD EPYC).", "Together these used 2.5 vCPU-hours."]}}